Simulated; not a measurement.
{"formula": "CrGaAl", "space_group": "P4_2/mmc", "property": "orbital make-up of the electronic states", "method": {"name": "r²SCAN, with Löwdin's projections of the states", "program": "our DFT code", "known_error": "In our tests on 61 crystals, our DFT code and VASP agreed within 0.05 eV on a centre and 1 point on a share nine times in ten, but another choice of orbitals often changes a share by 10 to 60% of itself, and typically moves a centre by 0.1 eV, or by 0.3 for an early metal's d and 0.7 for a metal's p."}, "notes": ["Our DFT code projects the states on free atoms' orbitals, made orthogonal by Löwdin's method, and our own script averages over energy, so counts and shares are approximate.", "A shell's centre is the mean energy of the middle 80% of its filled states, over all its element's atoms, and its marks are the means around their 10% and 90% points. Its count includes its share of the bonds, so a formally empty shell has one too.", "Energies are from the Fermi level, and states are counted down to −17 eV. A shell may have gaps between its marks, so its centre is a mean and needn't be a level. Weight in a distant band can pull a mark far out, and the centre too.", "Densities of states are of both spins, and are converged to about 5%, except beside narrow peaks and in dips. Those at the Fermi level are averaged over about 0.1 eV, so beside a steep edge they take in its tail.", "The rest of the states lies in shells that aren't named, such as most elements' outer s, or in no orbital, as between the atoms. Most metals' empty p shells aren't projected on, so their neighbours' counts and shares take in part of that weight.", "The remaining notes are on the crystal's structure and ground state.", "r²SCAN puts the magnetic metals Cr, Fe and Co too low in energy beside many of their compounds, so one that has been made can seem unstable, most of all where that element is among its competing phases.", "r²SCAN can give a metal moments that are too large, or that the real one lacks, and can choose the wrong order.", "r²SCAN's large moments on Cr made several metals' volumes over 5% too large in our tests."], "values": {"filled_shells": {"Cr 3d": {"electrons_per_atom": 5.2, "centre_eV": -2.77, "lower_mark_eV": -4.8, "upper_mark_eV": -1.3}, "Ga 4s": {"electrons_per_atom": 1.1, "centre_eV": -7.23, "lower_mark_eV": -9.5, "upper_mark_eV": -3.7}, "Ga 4p": {"electrons_per_atom": 2.2, "centre_eV": -3.66, "lower_mark_eV": -7.2, "upper_mark_eV": -1.4}, "Al 3p": {"electrons_per_atom": 2.0, "centre_eV": -3.93, "lower_mark_eV": -8.3, "upper_mark_eV": -1.5}}, "states_at_the_fermi_level_per_eV_per_atom": 0.48, "mean_states_per_eV_per_atom_in_ranges_from_the_fermi_level": {"−1.5 to 0 eV": 0.22, "−0.3 to 0 eV": 0.29, "0 to 0.3 eV": 0.57, "0 to 1.5 eV": 0.82}, "shares_at_the_fermi_level_percent": {"Cr 3d": 58, "Ga 4p": 19, "Al 3p": 14, "Ga 4s": 4, "the rest": 5}, "states_at_the_fermi_level_per_eV_per_atom_of_its_element": {"Cr 3d": 0.84, "Ga 4s": 0.054, "Ga 4p": 0.27, "Al 3p": 0.21}}, "structure": {"cell": {"a": 4.391, "c": 5.343}, "sites": [["Cr", "2e", 0, 0, 0.25], ["Ga", "2c", 0, 0.5, 0], ["Al", "2d", 0, 0.5, 0.5]], "relaxed_in": "r²SCAN", "starting_structure": "a calculated one from the Alexandria database"}, "ground_state": {"method": "r²SCAN", "program": "our DFT code", "energy_above_hull_meV_per_atom": 111, "magnetic_order": "antiferromagnetic"}, "notes_on_the_results": {"notes": ["Within 1.5 eV of the Fermi level the density of states, per eV and atom and averaged over about 0.1 eV, is highest (1.34) at +0.50 eV. It stays above half of that from +0.23 to +1.13 eV. Within 1.5 eV of the Fermi level it is lowest (0.15) at −0.95 eV."]}, "run_times": {"this_property": ["Our DFT code, r²SCAN single point with density of states (6 atoms, 448 k-points, 2,700-point k-mesh for the density of states, spin-polarised): 17 s on 16 vCPUs (AMD EPYC)."]}}